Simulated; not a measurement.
{"material": "A free film of tetragonal (P4₂/nmc) ZrO2 with (112) faces, 6 layers of cations thick, at its crystal's own lattice, bare", "series": ["A free film of tetragonal (P4₂/nmc) ZrO2 with (112) faces, at its crystal's own lattice, bare. What changes is the thickness.", "A free film of a compound in the phase tetragonal (P4₂/nmc) with (112) faces, 6 layers of cations thick, at its crystal's own lattice, bare. What changes is the compound.", "A free film of ZrO2 with faces that come from the fluorite cube's {110}, 6 layers of cations thick, at its crystal's own lattice, bare. What changes is the phase and its face."], "method": "Plane-wave PAW DFT in VASP 6.6.1, with static nuclei and a 600 eV cutoff, on a neutral periodic film of Zr12O24 with 14 Å of vacuum and a dipole correction. It was cut from the crystal's r²SCAN+rVV10 structure (indexed on a cell of 3.595, 3.595 and 5.204 Å at 90.0°, 90.0° and 90.0°), with a face of 5.084 × 7.275 Å at 90.0°. Energies are on a 2×1 k-mesh that is shifted off Γ. Levels are on a 2×2 one with Γ, which can miss a band's edge, and so are HSE06's energies, as differences from r²SCAN+rVV10's. One-shot HSE06 is HSE06's energy and levels on r²SCAN+rVV10's orbitals, without self-consistency. There is no vibrational energy, substrate or electrode. The learned potential PET-MAD, with an electrostatic term of ours, relaxed 231 arrangements of a face on 1 cut between the layers of cations, with the inside held, and then 36 whole films. It also relaxed 16 starts made from the forms that like films take at another thickness or strain, in a smaller cell or in a like compound. With steps from PET-MAD, r²SCAN+rVV10 relaxed 7 structures, and this is the lowest that keeps the phase. The others ended -0.21, -0.21, -0.51, -0.51, -0.51 and -0.51 eV from it. No larger cell was searched, and no other phase unless this film or a like one fell into it. It was held to the symmetry that it was cut with. The other functionals' values are single points on that structure and on its crystal's. By our own marks, a film keeps its phase if at most a twentieth of its middle layers' bonds break, as few are new, and as vectors they lie within 0.3 Å of the crystal's on average, and keep 40% of the differences between their lengths. A bond that moves by over 1.2 Å counts as broken.", "known_errors": ["r²SCAN+rVV10's bare surface energies, as means over Wulff shapes, against 17 measured on oxides, nearly all by calorimetry on powders: 28% off on average (our mark is 25%), and 7 are too large in size; the changes between them are 79% off (mark 50%), and 37 of 49 go the right way. This missed our marks. The measurements disagree too: monoclinic ZrO2 has 3.45 J/m² by its heat of solution (Radha et al., 2009), and 1.93 by that of adsorbing water (Drazin and Castro, 2015).", "r²SCAN+rVV10's shifts of the outer atoms, against 18 from diffraction on TiO2, Al2O3, MgO and ZnO: 64% off on average (our mark is 40%), and 12 are too large in size; 16 of 18 have the right sign. This missed our marks.", "The crystals' ionisation energies in HSE06, one-shot or self-consistent, against 9 from photoemission on oxides and GaN: 7% off on average (our mark is 10%), and 3 are too large in size; the changes between them are 71% off (mark 50%), and 24 of 27 go the right way. This missed our marks.", "A search with twice the effort, from another seed, found a lower form, by over 0.02 J/m², in 0 of 40 bare films that keep their phase. The largest gain was 0.00 J/m², or 0% of their mean surface energy.", "The records give the forms so found, but a film with no such start may have missed as much.", "In PBEsol, Quantum ESPRESSO's energies for each area differ from VASP's by 1.1% on average, in 82 of our bare films.", "On average over the 319 of our bare ZrO2 films that had both, one-shot HSE06 differs from self-consistent HSE06 by 0.2% in the energy for each area, +0.05 eV (+0.6%) in the ionisation energy and +0.12 eV (+2.4%) in the gap."], "thickness_at_the_crystal's_density_nm": 1.09, "r²SCAN+rVV10_phase": "Of the 64 bonds that its middle has as cut, it has broken 0, and it has made 0 new. As vectors they lie 0.18 Å from the crystal's, and have 69% of the differences between their lengths. The coordination there is 7.0. So it keeps its phase, but only while its symmetry is held. Without its symmetry, the lowest film that was found lies 0.51 eV a cell (43 meV per cation) lower in r²SCAN+rVV10, at the same lattice. Of the 64 bonds that that one's middle has as cut, it has broken 8, and it has made 0 new. As vectors they lie 0.50 Å from the crystal's, and have 0% of the differences between their lengths. The coordination there is 6.3. So it has left its phase, as it was cut. Of the compound's crystals that we calculated, each turned and strained to fit, the nearest to its middle is tetragonal (P4₂/nmc), with the atoms a root-mean-square 0.21 Å off, and the next is cubic P-43m (the rhombohedral R3m phase before any strain), at 0.28 Å. That is no close fit.", "energies": {"about": "The film's energy over that of its crystal, for the area of its two faces, so it's their mean.", "surface_energy_J_per_m2": {"r²SCAN+rVV10": 1.919, "r²SCAN": 1.692, "PBEsol": 1.567, "LDA": 1.773, "one-shot HSE06": 1.588, "HSE06": 1.585, "spread_as_percent_of_the_main_value": 18}, "the_compound's_usual_phase": "monoclinic (P2₁/c)", "the_film's_energy_over_that_phase's_crystal_meV_per_cation": {"r²SCAN+rVV10": 799.3, "r²SCAN": 730.8, "PBEsol": 681.5, "LDA": 736.7, "one-shot HSE06": 707.6, "HSE06": 704.9}, "its_own_crystal's_part_of_that_meV_per_cation": {"r²SCAN+rVV10": 60.9, "r²SCAN": 79.8, "PBEsol": 78.7, "LDA": 54.7, "one-shot HSE06": 96.6, "HSE06": 95.3}}, "r²SCAN+rVV10_stress": {"about": "The film's stress beyond its crystal's, as the mean of its two faces. It's positive where a face would shrink, and x is along the cell's first axis.", "surface_stress_N_per_m": {"xx": -2.08, "yy": 4.82, "xy": -0.02}}, "levels_eV": {"the_top's_vacuum_over_the_bottom's": {"r²SCAN+rVV10": 0.0, "r²SCAN": 0.0, "PBEsol": 0.0, "LDA": 0.0, "HSE06": 0.0}, "about_the_edges": "Against the vacuum beside each face. The film's own edges are its last filled and first empty levels, wherever in the film they lie. The crystal's edges are those of the bulk, placed by the mean potential at the middle layers' cations, so they leave out surface states and confinement.", "the_film's_own_edges": {"r²SCAN+rVV10": {"top": {"ionisation_energy": 5.55, "electron_affinity": 1.62}, "bottom": {"ionisation_energy": 5.55, "electron_affinity": 1.62}, "gap": 3.93}, "one-shot HSE06": {"top": {"ionisation_energy": 6.3, "electron_affinity": 1.19}, "bottom": {"ionisation_energy": 6.3, "electron_affinity": 1.19}, "gap": 5.11}, "HSE06": {"top": {"ionisation_energy": 6.22, "electron_affinity": 1.29}, "bottom": {"ionisation_energy": 6.22, "electron_affinity": 1.29}, "gap": 4.94}}, "the_crystal's_edges": {"r²SCAN+rVV10": {"top": {"ionisation_energy": 6.3, "electron_affinity": 1.72}, "bottom": {"ionisation_energy": 6.3, "electron_affinity": 1.72}, "gap": 4.58}, "one-shot HSE06": {"top": {"ionisation_energy": 7.02, "electron_affinity": 1.23}, "bottom": {"ionisation_energy": 7.02, "electron_affinity": 1.23}, "gap": 5.8}, "HSE06": {"top": {"ionisation_energy": 6.95, "electron_affinity": 1.24}, "bottom": {"ionisation_energy": 6.95, "electron_affinity": 1.24}, "gap": 5.7}}}, "r²SCAN+rVV10_structure": {"about": "Coordinations are Hoppe's effective ones, with their weighted bond lengths. An anion's charge is Bader's, with its hydrogens'. A face's anions are those down to 1.2 Å under its outer layer of cations.", "space_group_within_0.05_A": "P2_1/c", "its_cut_leaves_two_like_faces": true, "the_crystal": {"coordination": 6.7, "bond_A": 2.156, "bader_charge_e": 2.69, "anions": ["8 O on 4 cations at 2.23 Å, -1.34 e"]}, "layers_of_cations_from_the_top": {"coordination": [5.0, 7.0, 7.0, 7.0, 7.0, 5.0], "bond_A": [2.081, 2.174, 2.168, 2.168, 2.174, 2.081], "bader_charge_e": [2.6, 2.68, 2.69, 2.69, 2.68, 2.6]}, "spacings_between_them_A": [1.382, 2.094, 1.597, 2.094, 1.382], "their_changes_from_the_crystal's_percent": [-24.0, 15.2, -12.1, 15.2, -24.0], "each_face's_anions_and_any_foreign_ones_inside": {"top": ["4 O on 3 cations at 2.18 Å, -1.31 e"], "bottom": ["4 O on 3 cations at 2.18 Å, -1.31 e"]}, "cell_A": [[5.084, 0.0, 0.0], [0.0, 7.275, 0.0], [0.0, 0.0, 23.3]], "fractional_positions": {"O": "0.2410 0.0915 0.6989; 0.7590 0.5915 0.6989; 0.7577 0.0514 0.6904; 0.2423 0.5514 0.6904; 0.2577 0.8321 0.6214; 0.7423 0.3321 0.6214; 0.7532 0.8014 0.6104; 0.2468 0.3014 0.6104; 0.2627 0.5864 0.5454; 0.7373 0.0864 0.5454; 0.7628 0.5439 0.5321; 0.2372 0.0439 0.5321; 0.2628 0.3286 0.4679; 0.7372 0.8286 0.4679; 0.7627 0.2862 0.4546; 0.2373 0.7862 0.4546; 0.2532 0.0712 0.3896; 0.7468 0.5712 0.3896; 0.7577 0.0405 0.3786; 0.2423 0.5405 0.3786; 0.7423 0.3212 0.3096; 0.2577 0.8212 0.3096; 0.2590 0.2811 0.3011; 0.7410 0.7811 0.3011", "Zr": "0.0158 0.3153 0.6835; 0.9842 0.8153 0.6835; 0.5010 0.5679 0.6242; 0.4990 0.0679 0.6242; 0.0065 0.8088 0.5343; 0.9935 0.3088 0.5343; 0.5065 0.0638 0.4657; 0.4935 0.5638 0.4657; 0.0009 0.3047 0.3758; 0.9991 0.8047 0.3758; 0.5158 0.5572 0.3165; 0.4842 0.0572 0.3165"}}, "run_times": ["a crystal's r²SCAN+rVV10 relaxation in VASP, with steps from PET-MAD, 10 runs (12 to 24 atoms): 274 to 1,537 s each on 16 vCPUs (AMD EPYC, Intel Xeon).", "a search of the faces with the learned potential PET-MAD, 2 runs (36 atoms): 159 to 392 s each on 16 vCPUs (AMD EPYC).", "a film's r²SCAN+rVV10 relaxation in VASP, with steps from PET-MAD, 8 runs (36 atoms): 343 to 2,156 s each on 16 vCPUs (AMD EPYC, Intel Xeon).", "relaxations with the learned potential PET-MAD, 2 runs (36 atoms): 92 to 96 s each on 8 vCPUs (AMD EPYC).", "a film's single points in VASP, in r²SCAN+rVV10, r²SCAN, PBEsol and the LDA, with Bader's charges by critic2 (36 atoms): 502 s on 16 vCPUs (AMD EPYC).", "a film's one-shot HSE06 single point in VASP, after one in r²SCAN+rVV10 (36 atoms): 455 s on 16 vCPUs (AMD EPYC).", "a film's HSE06 single point in VASP, after one in r²SCAN+rVV10 (36 atoms): 2,824 s on 32 vCPUs (AMD EPYC).", "a crystal's single points in VASP, in r²SCAN+rVV10, r²SCAN, PBEsol and the LDA, with Bader's charges by critic2 (12 atoms): 152 s on 8 vCPUs (Intel Xeon).", "a crystal's one-shot HSE06 single point in VASP, after one in r²SCAN+rVV10, 3 runs (12 atoms): 183 to 213 s each on 8 vCPUs (AMD EPYC).", "a crystal's HSE06 single point in VASP, after one in r²SCAN+rVV10, 3 runs (12 atoms): 835 to 1,148 s each on 32 vCPUs (AMD EPYC).", "a crystal's single points in VASP, in r²SCAN+rVV10, r²SCAN, PBEsol and the LDA, with Bader's charges by critic2, 2 runs (12 atoms): 155 to 179 s each on 16 vCPUs (AMD EPYC).", "a crystal's r²SCAN+rVV10 relaxation in VASP, with steps from PET-MAD, 2 runs (12 atoms): 330 to 446 s each on 8 vCPUs (Intel Xeon)."]}